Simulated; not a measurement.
{"formula": "Ga2Te5", "space_group": "I4/m", "property": "pair of antisites", "of": {"defect": "Ga and Te on each other's sites", "charge": 0}, "method": {"name": "r²SCAN+rVV10 supercell, relaxed in a fixed cell", "program": "dft", "known_error": "It wasn't checked against measurement; in seven tests a larger cell changed it by up to 0.34 eV, and may change it by more where the two atoms aren't neighbours or leave their sites."}, "notes": ["Two nearby atoms of unlike elements, from among Ga and Te, were exchanged in a supercell of 63 atoms that repeats every 11.7 Å, and all atoms were relaxed in the fixed cell.", "Only the neutral defect was calculated, though in a crystal with a gap a charged one may cost less.", "An element's sites are numbered in the order in which the structure lists them.", "The values leave out spin–orbit coupling.", "The remaining notes are on the crystal's structure and ground state.", "Without spin–orbit coupling, a narrow gap in r²SCAN+rVV10 of a compound of Sb, Te, Hg or Tl can be too wide as well as too narrow."], "caution": "The crystal's structure or ground state is in some doubt; see the notes after the results.", "values": {"energy_to_exchange_two_nearby_atoms_eV": 2.62}, "structure": {"cell": {"a": 8.011, "c": 6.86}, "sites": [["Ga", "4d", 0, 0.5, 0.25], ["Te", "2a", 0, 0, 0], ["Te", "8h", 0.1851, 0.33, 0]], "relaxed_in": "r²SCAN+rVV10", "starting_structure": "a calculated one from the Materials Project"}, "ground_state": {"method": "r²SCAN+rVV10", "program": "dft", "energy_above_hull_meV_per_atom": 0, "magnetic_order": "none"}, "notes_on_the_results": {"notes": ["The cheapest pair is Ga–Te1 (4.36 Å), whose exchange takes 2.62 eV.", "The mean distance to the atoms that were nearest to each site goes from 2.64 to 2.93 Å with Te on Ga's site (4 Te) and from 3.03 to 3.15 Å with Ga on Te1's site (4 Te). The only distance that shortens by 0.4 Å or more, to under 3.6 Å, is Ga–Te, from 4.47 to 3.54 Å. One Ga atom moves by 1.1 Å.", "The crystal's gap in r²SCAN+rVV10 is 1.18 eV, and the swap leaves no level deep in it, and no free electrons or holes. Its empty levels lie down to about 0.2 eV under the conduction band, and its filled levels lie up to about 0.2 eV above the valence band.", "A learned potential (PET-OMat) gave DFT its first guesses, and found no other low minimum by pushing the atoms around this pair, leaving aside any in which it goes back. Also relaxed: Ga–Te2 (2.64 Å), 0.53 eV higher.", "The remaining notes are on the crystal's structure and ground state.", "Only estimates put some other structures of this formula higher, so one may still be lower. They rest on stored DFT results in the DFT code's r²SCAN, shifted by a fit to the scale of the DFT code's r²SCAN+rVV10. Only the shift depends on structures that a learned potential relaxed."]}, "run_times": {"this_property": ["The learned potential PET-OMat, relaxations of a supercell with an antisite pair (63 atoms, 2 defect positions): 74 s on 16 vCPUs (AMD EPYC).", "r²SCAN+rVV10 relaxation in a fixed cell, 3 runs (63 atoms, 4 k-points): from 6.0 min (5 steps) to 18 min (14 steps) on 16 vCPUs (AMD EPYC), summing to 32 min.", "r²SCAN+rVV10 single point, 5 runs (63 atoms): from 2.0 min (8 k-points) to 5.0 min (4 k-points, spin-polarised) on 16 vCPUs (AMD EPYC), summing to 18 min.", "r²SCAN+rVV10 single point, 2 runs (7 atoms): 17 s (36 k-points) and 23 s (72 k-points) on 4 vCPUs (AMD EPYC).", "Together these used 14 vCPU-hours.", "Its runs, timed or not, include those on the perfect crystal."]}}